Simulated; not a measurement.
{"formula": "CuInHfSe4", "space_group": "Imma", "property": "electric field gradients and quadrupole couplings", "method": {"name": "r²SCAN", "program": "dft", "known_error": "In our tests on 74 crystals, 83 quadrupole couplings of various elements lay typically 10% from the measured ones, and within 25% four times in five, though small ones can be far off."}, "notes": ["The gradients are for atoms at rest. Vzz is the tensor's principal value of largest size. A coupling is the size of eQVzz/h, for the isotope's tabulated quadrupole moment Q (Stone, IAEA, INDC(NDS)-0833, 2021). A site's number counts its element's sites in the structure's order.", "Spin–orbit coupling is left out, which can move the gradients at and beside In and Hf. In our tests it moved some heavy elements' by next to nothing, and Bi's in Bi₂Se₃ by over half.", "The remaining notes are on the crystal's structure and ground state.", "r²SCAN puts Cu's and Ag's filled d levels too high, so such a compound's gap is typically 0.6 to 1.1 eV too narrow, and can close."], "structure": {"cell": {"a": 7.647, "b": 7.762, "c": 11.225}, "sites": [["Cu", "4e", 0, 0.25, 0.6196], ["In", "4a", 0, 0, 0], ["Hf", "4c", 0.25, 0.25, 0.25], ["Se", "8h", 0, 0.0081, 0.2543], ["Se", "8i", 0.2476, 0.25, 0.0094]], "relaxed_in": "r²SCAN", "starting_structure": "a calculated one from the Alexandria database"}, "values": {"sites": {"Cu": {"Vzz_1e21_V_per_m2": -1.45, "asymmetry": 0.79, "Vzz_axis": "along a", "isotope": "63Cu", "quadrupole_coupling_size_MHz": 7.7, "highest_NQR_line_MHz": 4.23}, "In": {"Vzz_1e21_V_per_m2": 8.31, "asymmetry": 0.09, "isotope": "115In", "quadrupole_coupling_size_MHz": 155, "highest_NQR_line_MHz": 25.8}, "Hf": {"Vzz_1e21_V_per_m2": 4.57, "asymmetry": 0.63, "isotope": "177Hf", "quadrupole_coupling_size_MHz": 372, "highest_NQR_line_MHz": 76.3}, "Se1": {"Vzz_1e21_V_per_m2": 5.86, "asymmetry": 0.74}, "Se2": {"Vzz_1e21_V_per_m2": -9.02, "asymmetry": 0.3}}}, "ground_state": {"method": "r²SCAN", "program": "dft", "energy_above_hull_meV_per_atom": 58, "magnetic_order": "none"}, "notes_on_the_results": {"notes": ["By Löwdin's projections, Cu's d orbitals hold 9.82 electrons, and dxy + dx²−y² − (dxz + dyz)/2 − dz² is −0.02, with z along the axis of Vzz. These counts move charge from anions to cations, so they compare only between sites with like neighbours, and to about 0.03 electron. A positive imbalance makes Vzz more positive, but uneven p orbitals, which aren't counted, often outweigh it."]}, "run_times": {"this_property": ["r²SCAN single point with electric field gradients (14 atoms, 5×5×5 k-mesh): 27 s on 4 vCPUs (AMD EPYC).", "r²SCAN single point (14 atoms, 5×5×5 k-mesh): 39 s on 4 vCPUs (AMD EPYC).", "Together these used 4.4 vCPU-minutes."]}}